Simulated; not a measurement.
{"formula": "SmPt4In", "space_group": "F-43m", "property": "surface energy and work function", "of": {"face": "(1 1 0)", "terminations": ["2 Pt, with SmPt2In at 1.35 Å beneath it as cut", "SmPt2In, with 2 Pt at 1.35 Å beneath it as cut"]}, "method": {"name": "r²SCAN on a slab", "program": "our DFT code", "known_error": "In our r²SCAN tests, work functions were 0.2 eV too low on average and up to 0.7 (37 faces of 16 crystals), and five elements' mean surface energies within 21% of measurement; compounds' are untested."}, "notes": ["The surface stress is rough: in our test on one face of a metal, it went from 0.8 to 1.9 N/m with the mesh and the thickness.", "The cut breaks 17.0 Pt–In (3.16 Å), 17.0 Sm–Pt (3.16 Å), 14.6 Pt–Pt (2.68 to 2.71 Å) and 4.9 Sm–In (3.30 Å) bonds per nm², for the two new faces together.", "The slab's two sides differ, so its energy and stress are their means, and any pair of numbers is in the order of the terminations.", "The slab is bare and stoichiometric. A learned potential (PET-OMat) chose its cut and starting positions, from which r²SCAN relaxed it, with its middle held. A reconstruction may have been missed, and no other thickness was tried.", "The values leave out spin–orbit coupling.", "The remaining notes are on the crystal's structure and ground state.", "Sm is calculated as trivalent, with its 4f electrons held in the core, so their moment and levels are left out. Its PAW file is pslibrary's, regenerated with an added f projector that was set by agreement with VASP.", "The ground state's values with spin–orbit coupling are our DFT code's without it, plus the changes that VASP finds in r²SCAN, since our DFT code can't add it with our PAW files that hold 4f electrons in the core."], "caution": "Some of these results are doubtful; see the notes after them.", "values": {"mean_surface_energy_J_per_m2": 1.37, "work_function_eV": [4.39, 3.68], "mean_tensile_surface_stress_averaged_over_directions_N_per_m": 1.3, "outer_atoms_move_out_from_slab_middle_A": [{"Pt": -0.2}, {"Sm": -0.19, "Pt": -0.41, "In": -0.04}]}, "structure": {"cell": {"a": 7.623}, "sites": [["Sm", "4a", 0, 0, 0], ["Pt", "16e", 0.6245, 0.6245, 0.6245], ["In", "4c", 0.25, 0.25, 0.25]], "relaxed_in": "r²SCAN", "starting_structure": "a calculated one from the Materials Project", "slab": {"atoms": 30, "thickness_A": 13.5, "surface_cell": {"a": 5.39, "b": 7.62, "gamma": 90.0}}}, "ground_state": {"method": "r²SCAN", "program": "our DFT code", "energy_above_hull_meV_per_atom": 0, "magnetic_order_without_4f_moments": "none"}, "notes_on_the_results": {"notes": ["Relaxing moves In atoms by up to 1.2 Å, so the values are of a face that has rearranged, and may no longer end as it was cut.", "Another cut of this face gives 1.36 J/m², as the mean of its two sides.", "Another cut of this face gives 1.32 J/m²."]}, "run_times": {"this_property": ["The learned potential PET-OMat, first guess at the structure, which DFT may not use (6 atoms): 7 s on 4 vCPUs (Intel Xeon).", "The learned potential PET-OMat, screening and relaxations of candidate slabs, 3 runs (at most 112 atoms): from 61 s (1 face) to 3.6 min (7 faces) on 16 vCPUs (AMD EPYC), summing to 6.3 min.", "Our DFT code, r²SCAN relaxation in a fixed cell, 6 runs (cell with vacuum): from 31 s (24 atoms, 49 k-points, 6 steps) to 3.4 min (60 atoms, 21 k-points, 6 steps) on 16 vCPUs (AMD EPYC), summing to 9.4 min.", "Our DFT code, r²SCAN single point, 9 runs: from 29 s (24 atoms, 121 k-points, cell with vacuum) to 3.5 min (60 atoms, 44 k-points, cell with vacuum) on 16 vCPUs (AMD EPYC), summing to 14 min.", "Our DFT code, r²SCAN single point, 2 runs (6 atoms): 77 s (1,815 k-points) and 2.6 min (2,200 k-points) on 4 vCPUs (AMD EPYC).", "Together these used 8.2 vCPU-hours.", "These runs were for 6 cuts of its faces together."]}}